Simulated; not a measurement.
{"step": "CHNH2* → CNH2* + H*", "face": "Pt(111)", "about": "Part of a network of reactions for the thermal atomic layer deposition of Pt on itself. The slab was cut from the crystal at rev-vdW-DF2's lattice (a = 3.954 Å), and is 6.8 Å thick, with its lowest 50% of atoms held. In rev-vdW-DF2's tests of this slab with Cl, CO and an adatom, a finer k-mesh than the energies' moved an energy of adsorption by up to 0.02 eV (1.5%), a wider cell (where the site was the same) by 0.03 eV (1.7%), and more held layers by 0.04 eV (2.7%), where the percentages are of those energies' mean size.", "method": "Plane-wave PAW DFT in our DFT code. rev-vdW-DF2 made the structures and vibrations, from starts that learned potentials proposed, and r²SCAN+rVV10, optB88-vdW and RPBE are single points on those structures. optB88-vdW is close kin to rev-vdW-DF2, so their agreement shows little, and RPBE has no dispersion, so it binds large fragments too weakly. A star marks what is adsorbed. Each fragment is alone in its cell on a clean face, where a film that grows is crowded and rough. Energies are electronic, with no zero-point energy unless they say so. The slab is Pt76, with its lowest 38 atoms held, in a cell of 1.29 nm² by 22.5 Å, with a dipole correction. Its k-mesh is 2×2 shifted for structures and 3×3 shifted for energies, which are extrapolated from a Gaussian smearing of 0.2 eV. Each energy had a search for lower electronic states. rev-vdW-DF2's also tested for a magnet, and the other methods have spin only where it found one. Wavenumbers are with the slab held still, so by the reduced mass the stretch of a bond to one of its atoms is too low, by up to about half where that atom is much the lighter. Reactants and products are each at their lowest found, and apart, from runs that aren't among those timed here. Atoms count as bonded within 1.22 times the sum of their covalent radii plus 0.1 Å, and hollows of different stacking aren't told apart.", "search": "The learned potential PET-MAD began 18 scans and 40 guesses with the bonds half made, and refined the lowest, which it also tried at 24 other places. Another learned potential climbed from 32 copies of the lowest tops. DFT tried 2 of the lowest paths, and a lower one may exist. Moves between sites and conformers are taken to be faster than the step. One calculator jumped between all these structures, which is the likely cause of any warning on its trajectory's energy.", "known_errors": ["Against 15 barriers of small molecules on Ru, Rh, Ir and NiAl, derived from measurements (three are those of functionals that match molecular beams, one of them RPBE), the mean absolute error was 0.41 eV (46% of the mean size) in rev-vdW-DF2, 0.50 (55%) in r²SCAN+rVV10, 0.35 (39%) in optB88-vdW and 0.16 (18%) in RPBE. On average rev-vdW-DF2 put the 7 from the gas 0.56 eV (77%) too low, the 5 splittings on the surface 0.29 eV (31%) too low and the 3 recombinations 0.28 eV (22%) too high. In rev-vdW-DF2, 29 differences between them of over 0.2 eV (0.87 on average) were 58% off, and 86% had the right sign. So rev-vdW-DF2 missed our pass mark (0.2 eV and 25%, with differences under 50% off and 85% right in sign). RPBE met it. Trends between faces are barely tested. No measured case had a halogen, a precursor or a large ligand, or was on Mo or a silicide.", "A random 162 steps were searched again on PET-MAD alone, about three times as hard and from another seed. In rev-vdW-DF2 its top was over 0.1 eV lower (about 14% of a typical barrier) in 24, and that much higher in 11. Only 10 of the lower ones were converged saddles that lead to the products, and those were at most 0.5 eV lower.", "As a test of the program alone, VASP made r²SCAN+rVV10 single points on the same structures for 1099 steps of smaller fragments without spin. Its barriers differed from our DFT code's by a mean 0.004 eV (0.6% of their mean size), and by at most 0.03."], "outcome": "The top is a saddle that was converged on DFT's forces, with a negative curvature along its mode. DFT relaxations from its two sides gave the structures before and after it. Those could stop at 0.05 eV/Å, so either may be a shelf and no true minimum.", "top_above_the_reactants_eV": {"rev-vdW-DF2": 0.73, "r²SCAN+rVV10": 0.77, "optB88-vdW": 0.77, "RPBE": 0.62, "range": "0.15 eV, 21% of their mean size (0.04 eV without RPBE)"}, "reaction_energy_eV": {"rev-vdW-DF2": -0.4, "r²SCAN+rVV10": -0.45, "optB88-vdW": -0.35, "RPBE": -0.5, "range": "0.15 eV, 35% of their mean size (0.10 eV without RPBE)", "signs": "agree"}, "rates": {"about": "By transition-state theory, at kT/h over the highest in free energy of the top and the two sides, with no tunnelling, diffusion or count of equivalent paths. Where two fragments meet, a constant is per site, and is to be multiplied by both coverages. The adsorbate's atoms vibrate harmonically on a rigid slab, with imaginary modes and those under 50 cm⁻¹ raised to that, which understates the entropy of what is loosely bound.", "°C": [200, 300, 400], "forward": {"rev-vdW-DF2_zero_point_change_to_the_top_eV": -0.19, "rev-vdW-DF2_prefactor_over_the_top_at_300_°C_per_s": "6.9e+13", "log10_rate_constant_per_s": {"rev-vdW-DF2": [7.9, 9.1, 9.9], "r²SCAN+rVV10": [7.5, 8.7, 9.6], "optB88-vdW": [7.5, 8.7, 9.6], "RPBE": [9.1, 10.0, 10.7], "range": [1.6, 1.3, 1.1], "range_without_RPBE": [0.4, 0.4, 0.3]}}, "backward": {"rev-vdW-DF2_zero_point_change_to_the_top_eV": 0.03, "rev-vdW-DF2_prefactor_over_the_top_at_300_°C_per_s": "5.4e+12", "log10_rate_constant_per_s": {"rev-vdW-DF2": [0.3, 2.5, 4.0], "r²SCAN+rVV10": [-0.6, 1.8, 3.4], "optB88-vdW": [0.4, 2.6, 4.1], "RPBE": [0.4, 2.6, 4.1], "range": [1.0, 0.8, 0.7], "range_without_RPBE": [1.0, 0.8, 0.7]}}}, "in_rev-vdW-DF2": {"apart": {"CHNH2*": "C to 2 Pt; N to 1 Pt", "CNH2*": "C to 3 Pt", "H*": "H to 3 Pt"}, "along_the_path": {"before": {"eV_against_the_top_on_the_structures_mesh": -0.51, "parting_C1–H2_Å": 1.1, "bonded": "C to 2 Pt"}, "top": {"eV_against_the_top_on_the_structures_mesh": 0.0, "parting_C1–H2_Å": 1.36, "bonded": "C to 3 Pt; H to 1 Pt"}, "after": {"eV_against_the_top_on_the_structures_mesh": -1.04, "parting_C1–H2_Å": 2.95, "bonded": "C to 3 Pt; H to 2 Pt"}}, "at_the_top": {"bonds_to_the_slab_Å": {"C1–Pt(s)": [2.03, 2.07, 2.24], "H2–Pt(s)": [1.67]}, "own_bonds_Å": {"C1–H2": 1.36, "C1–N3": 1.37, "N3–H4": 1.02, "N3–H5": 1.02}, "bader_charge_e": 0.09, "bader_charges_e": {"C1": 0.27, "H2": 0.03, "N3": -1.04, "H4": 0.41, "H5": 0.42}, "work_function_eV": {"clean": 5.95, "with_it": 5.11}, "d_band_centre_of_the_bonded_atoms_when_clean_eV": -2.18, "largest_move_of_a_slab_atom_Å": 0.19, "wavenumbers_cm-1": "375i 133 167 256 327 392 418 568 726 1106 1211 1562 1929 3398 3517", "structure_Å": "C1 0.00 0.00 1.37; H2 -0.55 -1.21 1.67; N3 0.16 0.38 2.67; H4 -0.49 0.07 3.39; H5 0.62 1.28 2.84; Pt(s) 1.58 0.13 0.10; Pt(s) -0.76 -1.66 0.08; Pt(s) -1.06 1.25 0.10"}}, "run_times": ["a search for a fragment's poses with the learned potential PET-MAD (81 atoms): 250 s on 16 vCPUs (Intel Xeon).", "a search for a step's saddles with the learned potential PET-MAD (81 atoms): 838 s on 16 vCPUs (AMD EPYC).", "rev-vdW-DF2 search for a saddle and its ends in our DFT code, with the learned potential PET-MAD choosing the steps (81 atoms): 1,096 s on 16 vCPUs (AMD EPYC).", "rev-vdW-DF2 relaxation of a slab in our DFT code (76 atoms): 85 s on 16 vCPUs (Intel Xeon).", "rev-vdW-DF2 single point on a slab in our DFT code, with a search for lower electronic states, 3 runs (76 to 81 atoms): 46 to 482 s each on 16 vCPUs (AMD EPYC, Intel Xeon).", "r²SCAN+rVV10 single point on a slab in our DFT code, with a search for lower electronic states, 2 runs (76 to 81 atoms): 208 to 294 s each on 16 vCPUs (AMD EPYC).", "optB88-vdW single point on a slab in our DFT code, with a search for lower electronic states, 2 runs (76 to 81 atoms): 58 to 71 s each on 16 vCPUs (AMD EPYC).", "RPBE single point on a slab in our DFT code, with a search for lower electronic states, 2 runs (76 to 81 atoms): 78 to 125 s each on 16 vCPUs (AMD EPYC, Intel Xeon).", "searches for saddles and their ends with a learned potential, and not DFT (81 atoms): 20 s on one shared H100.", "rev-vdW-DF2 force constants of an adsorbate by finite differences in our DFT code (81 atoms): 749 s on 16 vCPUs (Intel Xeon)."]}